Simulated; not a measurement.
{"formula": "KLu2CuS4", "space_group": "Cmcm", "property": "refractive index and optical absorption", "method": {"name": "r²SCAN by independent particles, moved to HSE06's gap, without excitons, local fields, phonons or spin–orbit coupling", "program": "dft", "known_error": "In our tests on 54 crystals with direct gaps over 1.2 eV, it missed the refractive index measured below the gap by 3% on average, while Abbe numbers were about a quarter too high, and absorption near the edge was often only half the measured."}, "notes": ["The onsets share the error of HSE06's gap. In our tests on 80 compounds of Cu or Ag, HSE06 missed the measured gap by 0.35 eV on average, and was usually too narrow.", "Coordinates of k are in the reciprocal axes of the conventional cell.", "The remaining notes are on the crystal's structure and ground state.", "r²SCAN puts Cu's and Ag's filled d levels too high, so such a compound's gap is typically 0.6 to 1.1 eV too narrow, and can close."], "values": {"refractive_index_at_long_wavelengths": 2.38, "electronic_permittivity": 5.66, "refractive_index_at_589_nm": 2.52, "refractive_index_at_589_nm_by_polarisation": {"along a": 2.53, "along b": 2.44, "along c": 2.58}, "birefringence_at_long_wavelengths": 0.114, "birefringence_at_589_nm": 0.141, "abbe_number": null, "onset_of_direct_absorption_at_1_per_μm_eV": 2.46, "onset_above_band_gap_eV": 0.44, "onset_of_direct_absorption_at_10_per_μm_eV": 3.88, "direct_absorption_at_589_nm_per_μm": 0, "efficiency_of_an_ideal_solar_cell_0.5_μm_thick_by_direct_absorption_percent": 8.5}, "structure": {"cell": {"a": 3.88, "b": 13.219, "c": 13.51}, "sites": [["K", "4c", 0, 0.1103, 0.25], ["Lu", "8f", 0, 0.3659, 0.0633], ["Cu", "4c", 0, 0.8364, 0.25], ["S", "4a", 0, 0, 0], ["S", "4c", 0, 0.4312, 0.25], ["S", "8f", 0, 0.2629, 0.609]], "relaxed_in": "r²SCAN", "starting_structure": "a calculated one, made by putting other elements into a structure from the Materials Project or the Crystallography Open Database and relaxing it with the learned potential PET-OMat"}, "ground_state": {"method": "r²SCAN", "program": "dft", "energy_above_hull_meV_per_atom": 0, "magnetic_order": "none"}, "notes_on_the_results": {"notes": ["Every transition is moved up by 0.81 eV, which makes the least direct gap 2.19 eV, as in HSE06. The band gap in HSE06 is 2.02 eV, and without phonons nothing is absorbed between the two.", "The transition across r²SCAN's least direct gap, at the zone-boundary point k = (0, 1, 0), is forbidden or nearly so: its Kane energy 2|p|²/m is under 0.01 eV. The first transition at that point whose mean Kane energy is 1 eV or more lies 1.70 eV higher.", "Some polarisation reaches 1 per μm at 2.43 eV, and each has done so by 2.52 eV. But they don't all reach it at once until 2.83 eV. By axis, it is first reached at 2.51 eV along a, 2.43 eV along b and 2.49 eV along c.", "Up to 9 eV, the mean ε₂, smoothed by 0.1 eV, has peaks of 0.25 at 2.7 eV, 8.2 at 4.6 eV and 6.5 at 6.6 eV.", "The mean index rises by 0.1134 from 656 to 486 nm, for an Abbe number of 13.4, which doesn't count, since the crystal absorbs at or near those wavelengths.", "Sunlight (AM1.5G) offers 14.1 mA/cm² above the band gap of 2.02 eV, of which a film 500 nm thick on a mirror, with no reflection at its front, absorbs 5.4 by direct transitions. With only the radiative loss of a perfect absorber with that gap, a film's efficiency would be 8.5%."]}, "run_times": {"this_property": ["HSE06 single point with band energies (16 atoms, 40 k-points, bands at 2 k-points): 25 s on 16 vCPUs (AMD EPYC 9R45).", "r²SCAN single point with independent-particle optics (16 atoms, 54 k-points, 188 bands, k·p interpolation between the k-points): 78 s on 4 vCPUs (AMD EPYC).", "r²SCAN single point with independent-particle optics (16 atoms, 54 k-points, 1 k-point for the optics, 44 empty bands): 33 s on 4 vCPUs (AMD EPYC).", "Together these used 14 vCPU-minutes."]}}